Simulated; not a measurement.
{"formula": "SrZr3O4F6", "space_group": "Fm-3m", "property": "electric field gradients and quadrupole couplings", "method": {"name": "r²SCAN", "program": "dft", "known_error": "In our tests on 74 crystals, 83 quadrupole couplings of various elements lay typically 10% from the measured ones, and within 25% four times in five, though small ones can be far off."}, "notes": ["The gradients are for atoms at rest. Vzz is the tensor's principal value of largest size. A coupling is the size of eQVzz/h, for the isotope's tabulated quadrupole moment Q (Stone, IAEA, INDC(NDS)-0833, 2021).", "The remaining notes are on the crystal's structure and ground state.", "The gap in r²SCAN is typically 20 to 30% too narrow, by our tests."], "structure": {"cell": {"a": 10.927}, "sites": [["Sr", "8c", 0.25, 0.25, 0.25], ["Zr", "24e", 0.278, 0, 0], ["O", "32f", 0.3839, 0.3839, 0.3839], ["F", "48h", 0, 0.1646, 0.1646]], "relaxed_in": "r²SCAN", "starting_structure": "a guess, made by putting other elements into another crystal's structure, and relaxing or resizing it with learned potentials"}, "values": {"sites": {"Sr": {"Vzz_1e21_V_per_m2": 0.0}, "Zr": {"Vzz_1e21_V_per_m2": 4.99, "asymmetry": 0.0, "isotope": "91Zr", "quadrupole_coupling_size_MHz": 21.3, "highest_NQR_line_MHz": 6.38}, "O": {"Vzz_1e21_V_per_m2": -0.24, "asymmetry": 0.0, "Vzz_axis": "along ⟨111⟩", "isotope": "17O", "quadrupole_coupling_size_MHz": 0.147, "highest_NQR_line_MHz": 0.044}, "F": {"Vzz_1e21_V_per_m2": 8.2, "asymmetry": 0.04}}}, "ground_state": {"method": "r²SCAN", "program": "dft", "energy_above_hull_meV_per_atom": 0, "magnetic_order": "none"}, "notes_on_the_results": {"notes": ["Among the atoms of O, Vzz lies along 4 different directions.", "By Löwdin's projections, O's p orbital along the axis of Vzz holds 1.68 electrons, and the two across it 1.65 each on average. These counts move charge from anions to cations, so they compare only between sites with like neighbours, and to about 0.03 electron. In our tests an imbalance of under 0.2 electron followed the gradient poorly."]}, "run_times": {"this_property": ["r²SCAN single point with electric field gradients (28 atoms, 5×5×5 k-mesh): 11 s on 4 vCPUs (AMD EPYC).", "r²SCAN single point (28 atoms, 5×5×5 k-mesh): 13 s on 4 vCPUs (AMD EPYC).", "Together these used 96 vCPU-seconds."]}}